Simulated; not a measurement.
{"material": "amorphous Hf₂Si₂O₅N₂", "defect": "Hf in place of Si", "method": "These results are calculated by density functional theory, in the hybrid HSE06 unless a key names another functional. The film is modelled by 6 periodic cells, with no surface, which were chosen from 12 for a low energy, a wide gap and few dangling bonds. First the learned potential PET-MAD-S 1.6 quenched them from the melt at about 70 K/ps, with springs to keep hot anions from pairing. r²SCAN then aged each by keeping whichever of over 100 local disturbances lowered it, and r²SCAN+rVV10 relaxed it to zero stress. Plain r²SCAN then relaxed its atoms once more. Each site is a random Si atom of a cell. The film only relaxes about the defect, and isn't melted or annealed with it, so an impurity that was there during growth may be bonded otherwise. Our plane-wave PAW DFT code relaxed each charge at fixed volume and spin, first in r²SCAN (500 eV) from distorted starts and from the neighbouring charges' structures, and then in HSE06 (450 eV) from the best of those, at Γ. Spin–orbit coupling and zero-point motion are left out. Charged cells have Kumagai and Oba's correction, and vertical levels that of Gake et al., both in our own code, with the film's dielectric constants from perturbation theory in r²SCAN, at Γ in one to three of its cells.", "known_error": "In our tests, mostly on vacancies, H and main-group guests in oxides and nitrides, a site's thermodynamic level in HSE06 moved by 0.05 eV in VASP at the same structures (root mean square), by 0.2 in a cell four times as large, and by 0.2 with 60% more starts, which moved a mean of six sites by 0.1. Most hardly moved, and a few by 1 eV or more. Those starts moved HSE06's vertical levels by 0.4 eV, and formation energies in both HSE06 and r²SCAN by 0.2, apart from two sites in Si₃N₄. Where we compared them, HSE06's gaps of such cells lay from about 1.5 eV under measured ones (SiO₂ and AlN) to about 1 over (Nb₂O₅), so whether a level near an edge is in a real film's gap isn't settled.", "check_against_measurements": "We found no measured level of an identified defect in an amorphous nitride. In HSE06, eleven vertical levels in amorphous oxides were 0.9 eV from measured absorption, photoemission and detrapping energies (root mean square), which misses our bar of 0.6, though an absorption also has the attraction that these leave out. The error in a change was 1.2 eV, against 2.1 for predicting none. HSE06's thermodynamic levels in two silicate glasses failed against redox potentials in melts: under 80% of pairs were in order, and changes were worse than predicting none. A melt compensates each charge and these cells don't, and the errors follow the defect's charge, by about 1 eV for each unit.", "definitions": "A level is the Fermi level at which two relaxed charges are equal in energy, whatever barrier lies between them. A vertical level keeps the atoms of its first charge, and has no attraction between electron and hole. Each method's edges are its own highest filled and lowest empty levels of the same cell with nothing added. They can be tail states, and they and the film's own traps can lie on the miscoordinated atoms that a fast quench leaves. U is the level at which a charge gains an electron less that at which it loses one. It is given only at sites where every carrier is on or beside the defect, and the spin on the Hf changes in both steps with no bond between anions made or broken, so its mean needn't be the difference of the mean levels. A carrier counts as spread if under about half of it lies in a sphere of 15 atoms' volume. So small a cell can't hold a shallow, hydrogen-like state. A state with no unpaired electron is spin-restricted. Each method has its own state of each charge, which is the lowest that it found, except that one with a spread carrier has to be 0.7 eV lower to count, and one with a carrier trapped elsewhere 0.5 eV. Charges that weren't tried can be lower, as the film itself can trap further carriers. A bond is any contact within 0.45 Å of the covalent radii's sum that no third atom bridges at over 80°. Formation energies have the Fermi level at the method's own valence edge, and exchange atoms with hcp Hf and Si. They leave out what the glass itself gained, where undoing the defect shows a gain. If the Hf held all the change, its formal valence would be the charge plus 4. An atom's spin or share is that in its Voronoi cell.", "charges_tried": ["+1", "0", "−1"], "site": "4 of 6", "place_angstrom": [-0.07, 6.49, 1.67], "bonds_of_the_Si_that_was_there_in_r2scan": "O at 1.60, O at 1.63, N at 1.68, N at 1.69 Å", "the_host_cells_atoms_by_number_of_bonds_in_r2scan": {"Hf": {"5": 7, "6": 10, "7": 2, "9": 1}, "N": {"3": 12, "4": 8}, "O": {"2": 21, "3": 29}, "Si": {"4": 19, "5": 1}}, "structure_before_relaxing_made_from_the_r2scan_host": {"lattice_angstrom": [[10.876, -0.064, -0.208], [-0.064, 11.077, -0.252], [-0.207, -0.256, 11.695]], "positions_angstrom": {"Hf1": [4.78, 10.76, 4.33], "Hf2": [4.6, 4.97, 7.13], "Hf3": [8.33, 6.34, 6.22], "Hf4": [5.16, 3.08, 9.85], "Hf5": [0.09, 10.51, 6.63], "Hf6": [8.18, 7.62, 2.85], "Hf7": [7.34, 10.61, 2.22], "Hf8": [6.65, -0.38, 10.93], "Hf9": [1.3, 1.28, 0.93], "Hf10": [2.22, 3.99, 10.44], "Hf11": [4.92, 8.63, 1.07], "Hf12": [3.78, 6.69, 9.64], "Hf13": [10.32, 2.46, 8.62], "Hf14": [0.69, 7.73, 10.58], "Hf15": [10.52, 0.1, 3.29], "Hf16": [7.01, 2.77, 0.82], "Hf17": [1.5, 6.82, 6.31], "Hf18": [8.03, 11.08, 7.68], "Hf19": [4.77, 5.28, 1.6], "Hf20": [4.99, 7.99, 6.64], "N21": [1.23, 8.74, 6.93], "N22": [5.94, 4.15, 11.49], "N23": [5.22, 6.91, -0.14], "N24": [10.38, 5.94, 6.03], "N25": [1.42, 2.44, 9.31], "N26": [2.34, 0.2, 10.92], "N27": [2.92, 3.88, 3.04], "N28": [2.6, 6.42, 4.58], "N29": [2.5, 8.68, 9.62], "N30": [9.64, 3.83, 10.02], "N31": [3.97, 4.68, 9.17], "N32": [8.99, 10.16, 6.06], "N33": [3.35, 6.75, 7.4], "N34": [7.63, 6.15, 10.36], "N35": [4.21, 8.77, 4.86], "N36": [0.73, 7.76, 0.91], "N37": [2.93, 9.2, 0.6], "N38": [7.1, 5.98, 1.68], "N39": [9.95, 5.52, 0.33], "N40": [0.99, 3.45, 0.55], "O41": [4.41, 1.54, 3.95], "O42": [8.0, 5.79, 4.16], "O43": [3.06, 1.56, 1.74], "O44": [8.05, 7.36, 7.91], "O45": [10.43, 0.84, 11.08], "O46": [8.97, 2.98, 0.71], "O47": [1.92, 6.05, 10.22], "O48": [5.91, 6.26, 6.28], "O49": [10.16, 6.56, 9.58], "O50": [6.83, 10.48, 4.31], "O51": [2.95, 5.06, 0.72], "O52": [0.26, 1.72, 2.59], "O53": [1.83, -0.13, 8.32], "O54": [3.73, 4.13, 5.65], "O55": [3.91, 1.2, 8.81], "O56": [4.19, 7.27, 2.45], "O57": [6.6, 0.81, 1.16], "O58": [8.64, 1.17, 3.49], "O59": [5.48, 5.11, 3.51], "O60": [5.2, 10.19, 2.43], "O61": [0.64, 0.15, 5.17], "O62": [4.99, 0.52, 6.43], "O63": [2.11, 8.69, 3.16], "O64": [3.95, 9.69, 7.68], "O65": [9.67, 3.47, 4.57], "O66": [7.55, 3.47, 2.97], "O67": [4.72, 9.78, 11.01], "O68": [9.97, 7.06, 2.67], "O69": [0.77, 10.41, 1.72], "O70": [10.16, 0.51, 8.09], "O71": [6.14, -0.03, 8.81], "O72": [5.58, 7.3, 8.75], "O73": [7.81, 8.03, 4.84], "O74": [7.32, 2.53, 5.41], "O75": [7.0, 8.71, 1.55], "O76": [5.14, 3.16, 1.84], "O77": [10.6, 3.35, 6.96], "O78": [6.58, 9.43, 6.66], "O79": [10.43, 9.32, 10.37], "O80": [1.26, 4.31, 5.27], "O81": [3.6, 2.69, 10.92], "O82": [8.03, 4.54, 6.93], "O83": [9.02, 9.62, 2.91], "O84": [6.49, 1.7, 10.66], "O85": [7.12, 8.82, 10.09], "O86": [5.87, 3.34, 7.69], "O87": [8.47, -0.17, 9.84], "O88": [0.91, 5.44, 2.44], "O89": [8.6, 10.68, 0.28], "O90": [8.11, 2.01, 7.83], "Si91": [10.18, 3.81, 0.02], "Si92": [9.51, 10.56, 10.77], "Si93": [2.67, 4.69, 4.55], "Si94": [1.86, 4.35, 1.74], "Si95": [8.36, 2.63, 4.15], "Si96": [4.78, 0.11, 7.95], "Si97": [7.03, 5.05, 3.13], "Si98": [7.62, 9.53, 5.4], "Si99": [3.04, 9.82, 10.88], "Si100": [2.33, 9.36, 8.07], "Si101": [9.25, 5.5, 10.38], "Si102": [1.62, 9.0, 1.64], "Si103": [3.32, 7.76, 3.81], "Si104": [7.16, 7.45, 9.27], "Si105": [10.62, 4.28, 5.64], "Si106": [7.31, 3.11, 6.94], "Si107": [6.72, 6.01, -0.08], "Si108": [2.34, 1.04, 9.47], "Si109": [3.94, 2.45, 2.72], "Hf110": [-0.07, 6.49, 1.67]}}, "gap_in_hse06_ev": 4.31, "gap_in_r2scan_ev": 3.32, "levels": [{"charges": "+1/0", "above_valence_edge_in_hse06_ev": 0.6, "below_conduction_edge_in_hse06_ev": 3.71, "above_valence_edge_in_r2scan_ev": 0.04, "notes_on_hse06": ["Here the spin changes on the atoms beside the Hf, and hardly on the Hf itself."]}, {"charges": "0/−1", "above_valence_edge_in_hse06_ev": 3.87, "below_conduction_edge_in_hse06_ev": 0.44, "above_valence_edge_in_r2scan_ev": 3.13, "notes_on_hse06": ["Here a carrier lies mainly on the film's atoms beyond the defect's first neighbours at charge −1, in a trap that the film has anyway or that the defect made."]}], "vertical_levels": [{"from_charge": "+1", "to_charge": "0", "above_valence_edge_in_hse06_ev": 1.78, "below_conduction_edge_in_hse06_ev": 2.53}], "states_in_hse06": [{"charge": "+1", "unpaired_electrons": 1, "carriers": "on or beside the defect", "lowest_of_the_charges_tried_at_fermi_levels": "below 0.60 eV", "formation_energy_in_r2scan_ev": -0.59, "correction_included_in_hse06_ev": 0.37, "bonds_of_the_added_Hf": "O at 1.94, O at 1.99, N at 2.04, O at 2.11, N at 2.19 Å", "atoms_with_most_spin": [{"atom": "N36", "spin": 0.64, "from_the_added_atom_angstrom": 2.2, "bonds": "Si at 1.71, Hf at 2.04, Hf at 2.19 Å"}, {"atom": "N37", "spin": 0.26, "from_the_added_atom_angstrom": 4.0, "bonds": "Si at 1.68, Si at 1.70, Hf at 2.17 Å"}], "other_minima": [{"uncorrected_energy_over_this_in_hse06_ev": -0.35, "unpaired_electrons": 1, "carriers": "some trapped elsewhere in the film"}, {"uncorrected_energy_over_this_in_hse06_ev": 0.08, "unpaired_electrons": 1}], "unpaired_electrons_tried_in_either_method": [1], "starts": {"HSE06": 4, "r²SCAN": 12}, "largest_force_ev_per_angstrom": 0.01, "relaxed_positions_of_atoms_that_moved_over_0.15_angstrom": {"Hf4": [5.0, 3.16, 9.76], "Hf6": [8.61, 7.74, 3.02], "Hf8": [6.52, -0.15, 10.97], "Hf9": [1.38, 1.31, 0.56], "Hf10": [1.89, 4.24, 10.95], "Hf11": [5.17, 8.43, 1.08], "Hf12": [3.75, 6.61, 9.51], "Hf13": [10.21, 2.5, 8.73], "Hf14": [0.64, 7.93, 10.42], "Hf15": [10.63, 0.28, 3.17], "Hf16": [6.9, 3.05, 0.75], "Hf18": [8.09, 10.87, 8.06], "Hf19": [4.38, 5.19, 1.56], "N22": [6.46, 4.04, 10.72], "N23": [5.13, 6.73, -0.21], "N25": [1.29, 2.28, 9.91], "N26": [2.5, 0.09, 10.9], "N27": [2.8, 3.74, 3.08], "N30": [9.72, 4.01, 10.09], "N31": [3.91, 4.7, 8.93], "N32": [8.95, 10.2, 6.31], "N34": [7.65, 6.47, 10.44], "N36": [0.88, 8.2, 0.76], "N37": [3.18, 9.17, 0.63], "N38": [6.73, 5.28, 1.35], "N39": [10.01, 5.72, 0.4], "N40": [0.81, 3.43, 0.72], "O41": [4.28, 1.32, 3.79], "O42": [7.89, 5.93, 3.87], "O43": [2.97, 1.7, 1.54], "O44": [8.07, 7.21, 7.81], "O45": [10.13, 0.3, 12.37], "O46": [8.9, 3.12, 0.74], "O51": [2.38, 5.62, 1.08], "O52": [0.63, 2.04, 2.89], "O55": [3.79, 1.31, 8.76], "O57": [6.99, 0.98, 1.18], "O59": [5.3, 5.15, 3.45], "O60": [5.39, 10.17, 2.31], "O61": [0.46, 0.16, 5.18], "O65": [9.67, 3.41, 4.74], "O66": [7.46, 3.47, 3.15], "O67": [4.89, 9.63, 10.95], "O68": [10.47, 7.36, 3.0], "O69": [1.26, 10.7, 1.92], "O70": [10.2, 0.48, 8.32], "O71": [6.11, 0.22, 8.78], "O72": [5.61, 7.46, 8.79], "O73": [8.11, 8.1, 4.95], "O74": [7.37, 2.31, 5.51], "O75": [7.11, 8.4, 1.84], "O77": [10.74, 3.32, 7.1], "O79": [10.29, 9.49, 10.29], "O80": [1.37, 4.35, 5.49], "O81": [3.67, 3.7, 11.42], "O83": [9.22, 9.75, 2.81], "O84": [5.66, 1.62, 10.96], "O85": [7.49, 9.23, 9.33], "O87": [8.49, 0.4, 10.31], "O88": [0.34, 4.73, 3.02], "O89": [8.17, 10.07, 0.18], "O90": [8.17, 1.97, 8.0], "Si91": [10.07, 3.99, 0.12], "Si92": [9.26, 10.44, 11.09], "Si94": [1.16, 3.49, 2.46], "Si97": [6.84, 5.02, 3.03], "Si99": [3.21, 9.7, 10.85], "Si101": [9.24, 5.7, 10.44], "Si102": [1.87, 9.25, 1.68], "Si104": [7.23, 7.61, 9.14], "Si106": [7.34, 2.97, 7.01], "Si107": [6.64, 5.86, -0.31], "Hf110": [0.59, 6.36, 1.92]}}, {"charge": "0", "unpaired_electrons": 0, "lowest_of_the_charges_tried_at_fermi_levels": "above 0.60 eV and below 3.87 eV", "formation_energy_in_r2scan_ev": -0.55, "bonds_of_the_added_Hf": "O at 1.96, O at 2.04, N at 2.08, N at 2.11, O at 2.15, O at 2.64 Å", "unpaired_electrons_tried_in_either_method": [0], "starts": {"HSE06": 1, "r²SCAN": 11}, "largest_force_ev_per_angstrom": 0.037, "relaxed_positions_of_atoms_that_moved_over_0.15_angstrom": {"Hf1": [4.92, 10.7, 4.29], "Hf2": [4.71, 4.93, 7.04], "Hf4": [5.0, 3.17, 9.77], "Hf6": [8.62, 7.72, 3.02], "Hf8": [6.55, -0.16, 10.98], "Hf9": [1.42, 1.28, 0.6], "Hf10": [1.87, 4.25, 10.98], "Hf11": [5.15, 8.46, 1.08], "Hf13": [10.24, 2.52, 8.75], "Hf14": [0.63, 7.94, 10.49], "Hf15": [10.68, 0.24, 3.16], "Hf16": [6.92, 3.04, 0.75], "Hf18": [8.13, 10.89, 8.08], "Hf19": [4.38, 5.19, 1.56], "N22": [6.46, 4.04, 10.73], "N23": [5.13, 6.73, -0.2], "N25": [1.31, 2.3, 9.89], "N26": [2.53, 0.11, 10.91], "N27": [2.82, 3.73, 3.1], "N30": [9.74, 4.01, 10.12], "N31": [3.95, 4.72, 8.93], "N32": [8.96, 10.17, 6.35], "N34": [7.65, 6.47, 10.45], "N36": [0.7, 8.22, 0.76], "N37": [3.24, 9.23, 0.67], "N38": [6.75, 5.28, 1.36], "N39": [10.01, 5.71, 0.45], "N40": [0.83, 3.4, 0.73], "O41": [4.32, 1.35, 3.81], "O42": [7.87, 5.92, 3.89], "O43": [3.02, 1.68, 1.57], "O44": [8.08, 7.2, 7.81], "O45": [10.17, 0.26, 12.39], "O50": [6.98, 10.43, 4.31], "O51": [2.39, 5.62, 1.1], "O52": [0.66, 2.04, 2.9], "O57": [7.01, 0.97, 1.19], "O58": [8.79, 1.21, 3.45], "O59": [5.3, 5.13, 3.46], "O60": [5.43, 10.19, 2.33], "O61": [0.47, 0.14, 5.18], "O63": [2.1, 8.39, 2.99], "O65": [9.68, 3.41, 4.74], "O66": [7.48, 3.46, 3.16], "O67": [4.93, 9.63, 10.92], "O68": [10.45, 7.26, 3.16], "O69": [1.31, 10.66, 1.95], "O70": [10.21, 0.51, 8.3], "O71": [6.14, 0.22, 8.77], "O72": [5.62, 7.46, 8.78], "O73": [8.11, 8.1, 4.95], "O74": [7.4, 2.29, 5.51], "O75": [7.12, 8.42, 1.83], "O77": [10.73, 3.33, 7.11], "O79": [10.31, 9.56, 10.19], "O80": [1.37, 4.33, 5.49], "O81": [3.67, 3.69, 11.42], "O82": [7.97, 4.43, 6.83], "O83": [9.25, 9.73, 2.82], "O84": [5.69, 1.62, 10.96], "O85": [7.5, 9.23, 9.32], "O87": [8.52, 0.42, 10.32], "O88": [0.37, 4.75, 3.0], "O89": [8.21, 10.07, 0.17], "O90": [8.18, 1.99, 8.01], "Si91": [10.09, 3.99, 0.15], "Si92": [9.3, 10.44, 11.07], "Si94": [1.17, 3.5, 2.46], "Si97": [6.84, 5.0, 3.04], "Si99": [3.24, 9.71, 10.88], "Si101": [9.26, 5.71, 10.49], "Si102": [1.83, 9.16, 1.57], "Si104": [7.24, 7.61, 9.14], "Si106": [7.34, 2.96, 7.01], "Si107": [6.65, 5.86, -0.3], "Hf110": [0.61, 6.48, 1.94]}}, {"charge": "−1", "unpaired_electrons": 1, "carriers": "some trapped elsewhere in the film", "lowest_of_the_charges_tried_at_fermi_levels": "above 3.87 eV", "formation_energy_in_r2scan_ev": 2.58, "correction_included_in_hse06_ev": -0.1, "bonds_of_the_added_Hf": "O at 1.95, O at 2.04, N at 2.07, N at 2.12, O at 2.15, O at 2.54 Å", "atoms_with_most_spin": [{"atom": "Hf17", "spin": 0.66, "from_the_added_atom_angstrom": 4.5, "bonds": "N at 2.11, N at 2.16, N at 2.19, N at 2.29, O at 2.78 Å"}], "unpaired_electrons_tried_in_either_method": [1], "starts": {"HSE06": 2, "r²SCAN": 10}, "largest_force_ev_per_angstrom": 0.033, "relaxed_positions_of_atoms_that_moved_over_0.15_angstrom": {"Hf1": [4.92, 10.69, 4.27], "Hf3": [8.29, 6.22, 6.11], "Hf4": [5.02, 3.18, 9.73], "Hf6": [8.6, 7.72, 3.02], "Hf7": [7.48, 10.58, 2.15], "Hf8": [6.56, -0.14, 10.96], "Hf9": [1.43, 1.29, 0.57], "Hf10": [1.92, 4.26, 10.92], "Hf11": [5.15, 8.45, 1.1], "Hf12": [3.76, 6.66, 9.49], "Hf14": [0.62, 7.93, 10.38], "Hf15": [10.7, 0.23, 3.19], "Hf16": [6.93, 3.05, 0.72], "Hf18": [8.12, 10.88, 8.04], "Hf19": [4.37, 5.18, 1.55], "N21": [1.15, 8.72, 7.15], "N22": [6.47, 4.06, 10.7], "N23": [5.14, 6.75, -0.21], "N25": [1.32, 2.31, 9.84], "N26": [2.55, 0.14, 10.9], "N27": [2.83, 3.72, 3.05], "N28": [2.65, 6.28, 4.52], "N30": [9.71, 3.98, 10.07], "N31": [3.93, 4.72, 8.94], "N32": [8.98, 10.17, 6.31], "N33": [3.43, 6.87, 7.33], "N34": [7.67, 6.47, 10.43], "N36": [0.75, 8.22, 0.65], "N37": [3.28, 9.29, 0.72], "N38": [6.74, 5.28, 1.34], "N39": [10.04, 5.7, 0.37], "N40": [0.85, 3.39, 0.68], "O41": [4.33, 1.35, 3.81], "O42": [7.86, 5.92, 3.87], "O43": [3.02, 1.62, 1.58], "O44": [8.08, 7.2, 7.78], "O45": [10.2, 0.25, 12.31], "O50": [6.98, 10.43, 4.3], "O51": [2.41, 5.61, 1.05], "O52": [0.65, 2.03, 2.86], "O54": [3.78, 3.97, 5.61], "O55": [3.83, 1.33, 8.75], "O57": [7.03, 0.98, 1.17], "O59": [5.3, 5.09, 3.45], "O60": [5.46, 10.2, 2.33], "O63": [2.07, 8.28, 2.93], "O65": [9.65, 3.37, 4.7], "O66": [7.47, 3.45, 3.12], "O67": [4.95, 9.65, 10.94], "O68": [10.41, 7.26, 3.04], "O69": [1.27, 10.61, 1.98], "O70": [10.21, 0.5, 8.29], "O71": [6.13, 0.22, 8.77], "O72": [5.64, 7.48, 8.77], "O73": [8.08, 8.09, 4.94], "O74": [7.36, 2.29, 5.47], "O75": [7.13, 8.43, 1.81], "O79": [10.29, 9.54, 10.12], "O80": [1.32, 4.2, 5.36], "O81": [3.69, 3.68, 11.4], "O82": [7.98, 4.41, 6.81], "O83": [9.25, 9.74, 2.83], "O84": [5.71, 1.63, 10.93], "O85": [7.52, 9.24, 9.31], "O87": [8.52, 0.42, 10.29], "O88": [0.36, 4.76, 2.92], "O89": [8.23, 10.09, 0.15], "Si91": [10.1, 3.98, 0.1], "Si92": [9.3, 10.43, 11.02], "Si94": [1.17, 3.5, 2.43], "Si97": [6.83, 4.99, 3.02], "Si99": [3.27, 9.74, 10.92], "Si101": [9.26, 5.68, 10.44], "Si102": [1.83, 9.14, 1.55], "Si104": [7.26, 7.61, 9.12], "Si106": [7.32, 2.96, 6.98], "Si107": [6.65, 5.88, -0.32], "Hf110": [0.62, 6.49, 1.87]}}]}